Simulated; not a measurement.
{"formula": "Cs3AgCd2Br8", "space_group": "P-3m1", "property": "refractive index and optical absorption", "method": {"name": "r²SCAN+rVV10 by independent particles, moved to HSE06's gap, without excitons, local fields, phonons or spin–orbit coupling", "program": "dft", "known_error": "In our tests on 54 crystals with direct gaps over 1.2 eV, it missed the refractive index measured below the gap by 3% on average, while Abbe numbers were about a quarter too high, and absorption near the edge was often only half the measured."}, "notes": ["The onsets share the error of HSE06's gap. In our tests on 80 compounds of Cu or Ag, HSE06 missed the measured gap by 0.35 eV on average, and was usually too narrow.", "The remaining notes are on the crystal's structure and ground state.", "r²SCAN+rVV10 puts Cu's and Ag's filled d levels too high, so such a compound's gap is typically 1 to 2 eV too narrow, and can close."], "caution": "Some of these results are doubtful; see the notes after them.", "structure": {"cell": {"a": 7.708, "c": 10.101}, "sites": [["Cs", "1a", 0, 0, 0], ["Cs", "2d", "1/3", "2/3", 0.3918], ["Ag", "1b", 0, 0, 0.5], ["Cd", "2d", "1/3", "2/3", 0.8023], ["Br", "2d", "1/3", "2/3", 0.0522], ["Br", "6i", 0.1596, 0.8404, 0.6827]], "relaxed_in": "r²SCAN+rVV10", "starting_structure": "a calculated one from the Alexandria database"}, "values": {"refractive_index_at_long_wavelengths": 1.81, "electronic_permittivity": 3.28, "refractive_index_at_589_nm": 1.86, "refractive_index_at_589_nm_by_polarisation": {"across c": 1.85, "along c": 1.89}, "birefringence_at_long_wavelengths": 0.046, "birefringence_at_589_nm": 0.044, "abbe_number": 22, "onset_of_direct_absorption_at_1_per_μm_eV": 3.8, "onset_above_band_gap_eV": 0.53, "onset_of_direct_absorption_at_10_per_μm_eV": 4.47, "direct_absorption_at_589_nm_per_μm": 0, "efficiency_of_an_ideal_solar_cell_0.5_μm_thick_by_direct_absorption_percent": 0.7}, "ground_state": {"method": "r²SCAN+rVV10", "program": "dft", "energy_above_hull_meV_per_atom": 53, "magnetic_order": "none"}, "notes_on_the_results": {"notes": ["Every transition is moved up by 0.74 eV, which makes the least direct gap 3.29 eV, as in HSE06. The band gap in HSE06 is 3.27 eV, and without phonons nothing is absorbed between the two.", "The transition across r²SCAN+rVV10's least direct gap, at Γ, is forbidden or nearly so: its Kane energy 2|p|²/m is under 0.01 eV. The first transition at that point whose mean Kane energy is 1 eV or more lies 0.55 eV higher.", "Direct absorption that is under 1 per μm, but can still matter in a thick piece, begins at the least direct gap of 3.29 eV.", "Some polarisation reaches 1 per μm at 3.70 eV, and at 4.10 eV all of them do, a spread of 0.40 eV. By axis, it is first reached at 3.70 eV across c and 4.10 eV along c.", "Up to 10 eV, the mean ε₂, smoothed by 0.1 eV, has peaks of 2.5 at 5.2 eV, 1.9 at 6.4 eV and 4.0 at 9.3 eV.", "Spin–orbit coupling, which is left out, narrows the band gap by 0.10 eV, and may move the onsets by as much."]}, "run_times": {"this_property": ["HSE06 single point with band energies (14 atoms, 18 k-points, bands at 3 k-points): 41 s on 16 vCPUs (Intel Xeon).", "r²SCAN+rVV10 single point with independent-particle optics (14 atoms, 36 k-points, 159 bands, k·p interpolation between the k-points): 65 s on 4 vCPUs (AMD EPYC).", "r²SCAN+rVV10 single point with independent-particle optics (14 atoms, 36 k-points, 1 k-point for the optics, 35 empty bands): 21 s on 4 vCPUs (AMD EPYC).", "Together these used 17 vCPU-minutes."]}}